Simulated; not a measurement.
{"material": "amorphous SiO₂/largely crystalline HfO₂ with an oxide layer of 75% Dy and 25% Gd", "family": "dipole layers between amorphous silica and largely crystalline hafnia", "design": {"dopant": "Gd", "codopant": "Dy", "share": 75}, "added_cations_1e14_per_cm2": {"Dy": 5.44, "Gd": 1.81}, "method": "Learned potentials made this structure. NEP89 quenched the two films, and PET-MAD relaxed them, and then, with every mass set to 25 u, melted the middle of the stack at 5000 K, held it at 3200 K for 4.5 ps, cooled it to 1400 K in 9 ps and then to 100 K, and relaxed it. r²SCAN in VASP at 420 eV (PAW, Γ point, dipole correction) then relaxed it for up to 12 steps, towards 0.12 eV/Å. Atoms tagged 0 stayed where the potentials put them, and those tagged 2 moved as one body. A threshold shift is the vacuum step of a blank, which is the same stack with a layer of HfO₂, less this stack's. The learned potential is poor for open 4f shells, so it melted Y in place of Dy, and only the DFT relaxation tells the two apart. There Dy is trivalent, with its 4f electrons held in the core, so their levels are left out of the gap. The learned potential is poor for open 4f shells, so it melted Y in place of Gd, and only the DFT relaxation tells the two apart. There Gd is trivalent, with its 4f electrons held in the core, so their levels are left out of the gap. Our DFT code has no PAW file of Eu, Gd or Yb with 4f in the core, so VASP calculated these cells. The undoped ones are our DFT code's.", "check_against_measurements": "This method missed its check: for six elements, differences between mean shifts were 0.32 V off, where 0.25 was allowed and predicting no change gives 0.44. That supports a large change's direction, and not its size. The other quantities are unchecked. Measured with Dy alone, in other stacks: about −0.25 V from a 1 nm cap, of which an unknown share reached the interface (Van Elshocht et al., Journal of Vacuum Science and Technology B 27, 209, 2009). Measured with Gd alone, in other stacks: about −0.35 V from a cap of unknown dose, though +0.11 V without the gate's silicon overlayer (Caraveo-Frescas et al., Applied Physics Letters, 2012).", "limits": "There is no silicon channel, gate metal or fixed charge, and the layer was put at the interface by hand. The potentials have no explicit long-range electrostatics. PET-MAD's energies favour large dipoles more than r²SCAN's do, so it probably exaggerates differences between layers. The slab's free faces can set its gap. The melt's height is fixed by an assumed volume for each oxide, which the added thickness mostly repeats.", "note": "This is one small glass. Its step scatters from glass to glass by 0.6 to 1.2 V, depending on the layer, so only the mean of many is a prediction. A state's shares are of its weight inside VASP's PAW spheres, and another division would give other shares.", "caution": "Some of these results are doubtful; see the notes after them.", "zero_of_the_shifts": "The blank only adds HfO₂ to HfO₂, which should shift nothing, yet its vacuum step lies 0.26 ± 0.05 V from that of the stack with no layer, for an unknown cause. So the zero of these shifts is unsure by about that much, and those from the blank were mostly more negative than the measured ones.", "threshold_shift_of_all_cells_V": {"mean": -0.451, "standard_error": 0.075, "cells": 128, "mean_from_the_stack_with_no_layer": -0.186}, "r2SCAN": {"vacuum_step_hafnia_less_silica_eV": 0.163, "slab_gap_eV": 3.841, "highest_filled_state_shares": {"Si": 0.0, "O": 0.95, "Hf": 0.05, "Dy": 0.0, "Gd": 0.0}, "lowest_empty_state_shares": {"Si": 0.11, "O": 0.35, "Hf": 0.1, "Dy": 0.15, "Gd": 0.28}, "threshold_shift_V": -2.015, "largest_force_left_eV_per_angstrom": 0.089, "dopants": {"Dy": {"effective_coordination_number": 4.92, "oxygen_bond_angstrom": 2.246, "share_of_its_oxygens_on_Si": 0.44, "share_of_its_oxygens_on_Hf": 0.56}, "Gd": {"effective_coordination_number": 5.16, "oxygen_bond_angstrom": 2.233, "share_of_its_oxygens_on_Si": 0.33, "share_of_its_oxygens_on_Hf": 0.75}}, "Si_O_Si_bridges": 42, "oxygens_on_one_Si": 12, "O_O_bonds": 0}, "structure_from_the_learned_potentials": {"cell_angstrom": [10.5, 10.5, 29.0], "elements": "Si Si Si O O O O O Si O O O O O O O O O Si O Si O O O Si O O O O O Si O Si O O Si Si O Si Si Si O O O Si O O O Si O O Si O Si Si O O O O O O O O Si O O O Si Si O Si Si Hf O O Hf Hf O Hf O O O O O O Hf O Hf O Hf Hf O O Hf Hf O O O O Hf O O Hf O O O O Hf Hf Hf O Hf O O O O O Hf O O O O O Hf O Hf Hf O Hf O O O Hf O Hf O O O O O Hf O O O Dy O O Dy Dy Gd O Dy O Dy Gd O O O O O O O O Dy", "tags": "10100011001001011011010010101011010110001111011001101101000110010101100012212221222112122222121212221112112111221111212111212122111122222121112111111111111111111111", "positions_angstrom": [[4.36, 8.531, 11.464], [5.356, 6.507, 5.876], [5.547, 1.59, 9.217], [4.18, 5.397, 5.715], [1.628, 4.806, 5.644], [1.114, 8.47, 7.81], [4.862, 2.462, 10.412], [4.447, 5.02, 10.037], [8.049, 5.33, 6.088], [6.78, 2.412, 8.541], [2.926, 3.783, 11.783], [6.089, 2.103, 6.024], [2.906, 4.525, 7.94], [6.225, 0.421, 16.088], [0.042, 10.028, 6.012], [8.317, 3.762, 12.012], [4.418, 7.306, 12.55], [6.75, 5.894, 5.283], [3.174, 5.562, 9.133], [5.545, 9.477, 12.105], [1.043, 8.726, 6.218], [5.04, 8.051, 10.003], [2.514, 9.02, 5.659], [9.442, 9.755, 8.344], [0.61, 1.898, 9.454], [4.476, 9.098, 7.562], [2.981, 9.367, 11.398], [7.927, 3.803, 6.596], [3.329, 2.021, 15.906], [8.487, 1.21, 6.793], [9.353, 3.839, 10.841], [1.523, 0.85, 10.278], [0.017, 8.71, 8.968], [5.416, 4.15, 12.43], [3.513, 2.834, 6.002], [3.637, 3.601, 15.96], [1.664, 4.215, 10.845], [0.571, 7.324, 5.558], [4.574, 1.642, 6.376], [4.758, 7.742, 8.396], [4.477, 3.831, 11.167], [9.718, 2.358, 10.195], [6.11, 0.214, 9.834], [7.441, 0.825, 12.063], [0.358, 5.767, 5.997], [1.497, 3.236, 9.582], [0.631, 8.995, 10.412], [5.62, 6.753, 7.459], [9.351, 6.058, 8.522], [0.803, 10.453, 12.619], [9.066, 4.905, 9.65], [4.083, 9.208, 5.982], [1.947, 5.657, 10.192], [0.42, 0.581, 14.102], [9.804, 0.37, 7.216], [9.648, 7.395, 9.304], [4.896, 7.964, 5.257], [0.142, 5.61, 7.618], [4.504, 1.344, 7.98], [7.734, 8.828, 11.061], [6.708, 5.707, 14.064], [0.369, 1.413, 7.92], [4.37, 0.25, 5.558], [6.051, 4.221, 13.952], [9.456, 5.36, 5.261], [1.476, 6.812, 14.285], [3.315, 7.041, 8.563], [1.504, 10.048, 11.236], [6.836, 10.146, 11.201], [8.207, 6.273, 7.409], [3.06, 4.377, 6.316], [7.349, 2.369, 7.005], [8.112, 6.497, 15.537], [9.923, 5.173, 23.687], [6.427, 7.98, 23.742], [8.182, 10.154, 19.609], [1.177, 9.131, 23.311], [9.925, 10.423, 23.688], [8.174, 3.881, 23.316], [4.663, 8.948, 17.972], [1.175, 7.661, 21.921], [1.174, 5.137, 21.729], [2.924, 5.174, 23.682], [4.145, 3.75, 17.522], [6.389, 8.99, 19.861], [2.925, 1.298, 22.212], [8.077, 8.824, 18.044], [8.177, 9.13, 23.315], [6.422, 2.731, 23.743], [6.424, 1.294, 22.218], [1.174, 3.881, 23.31], [8.173, 2.41, 21.929], [6.282, 3.775, 19.402], [2.926, 6.548, 22.212], [6.374, 7.587, 18.314], [4.683, 10.387, 21.73], [4.461, 1.047, 18.115], [2.926, 7.984, 23.738], [4.68, 5.138, 21.731], [4.675, 3.881, 23.313], [2.964, 3.763, 19.833], [2.934, 6.313, 20.073], [1.182, 10.138, 19.605], [8.176, 7.66, 21.926], [6.48, 1.008, 19.929], [9.888, 6.192, 20.045], [8.174, 5.134, 21.732], [2.961, 7.562, 18.358], [1.16, 8.313, 15.659], [2.785, 2.301, 18.44], [4.678, 7.662, 21.924], [9.923, 1.295, 22.215], [1.298, 8.816, 17.727], [3.155, 7.964, 16.041], [2.901, 9.012, 19.796], [6.456, 6.252, 20.019], [8.174, 10.385, 21.733], [8.117, 4.833, 19.48], [6.424, 5.171, 23.689], [1.119, 3.502, 18.049], [9.98, 9.085, 19.825], [0.353, 2.215, 13.971], [1.173, 10.387, 21.728], [9.959, 2.32, 18.491], [9.928, 7.983, 23.738], [4.718, 10.186, 19.654], [4.679, 9.131, 23.313], [1.173, 2.41, 21.921], [1.158, 4.928, 19.592], [8.044, 6.158, 17.842], [1.173, 1.013, 18.125], [1.34, 6.276, 18.074], [6.426, 6.545, 22.216], [4.676, 2.412, 21.923], [9.924, 6.546, 22.214], [6.426, 10.421, 23.691], [2.926, 10.424, 23.681], [8.464, 0.852, 17.921], [2.923, 2.734, 23.736], [9.746, 7.781, 16.084], [4.664, 4.944, 19.564], [2.89, 1.053, 20.104], [9.925, 2.733, 23.74], [9.909, 1.07, 20.102], [6.584, 2.102, 17.875], [9.382, 0.25, 14.561], [9.898, 3.746, 19.914], [4.213, 10.41, 16.258], [0.615, 4.508, 14.225], [9.921, 7.518, 18.334], [8.362, 3.447, 17.93], [8.413, 2.053, 13.402], [0.288, 4.3, 11.702], [7.94, 9.625, 15.931], [6.918, 7.47, 12.506], [4.648, 6.358, 18.105], [6.872, 2.989, 14.49], [2.427, 4.572, 15.46], [9.332, 5.007, 15.054], [6.56, 7.7, 16.278], [8.014, 8.009, 14.166], [4.752, 4.361, 14.971], [1.436, 10.201, 15.054], [3.577, 6.442, 14.562]]}, "structure_after_r2SCAN": {"cell_angstrom": [10.5, 10.5, 29.0], "elements": "Si Si Si O O O O O Si O O O O O O O O O Si O Si O O O Si O O O O O Si O Si O O Si Si O Si Si Si O O O Si O O O Si O O Si O Si Si O O O O O O O O Si O O O Si Si O Si Si Hf O O Hf Hf O Hf O O O O O O Hf O Hf O Hf Hf O O Hf Hf O O O O Hf O O Hf O O O O Hf Hf Hf O Hf O O O O O Hf O O O O O Hf O Hf Hf O Hf O O O Hf O Hf O O O O O Hf O O O Dy O O Dy Dy Gd O Dy O Dy Gd O O O O O O O O Dy", "tags": "10100011001001011011010010101011010110001111011001101101000110010101100012212221222112122222121212221112112111221111212111212122111122222121112111111111111111111111", "positions_angstrom": [[4.41, 8.544, 11.409], [5.356, 6.507, 5.876], [5.543, 1.581, 9.206], [4.18, 5.397, 5.715], [1.628, 4.806, 5.644], [1.114, 8.47, 7.81], [4.767, 2.411, 10.353], [4.443, 5.005, 10.001], [8.049, 5.33, 6.088], [6.78, 2.412, 8.541], [2.908, 3.781, 11.748], [6.089, 2.103, 6.024], [2.906, 4.525, 7.94], [6.101, 0.354, 15.598], [0.042, 10.028, 6.012], [8.289, 3.701, 11.953], [4.414, 7.272, 12.411], [6.75, 5.894, 5.283], [3.166, 5.565, 9.129], [5.623, 9.44, 12.046], [1.043, 8.726, 6.218], [5.107, 8.038, 9.966], [2.514, 9.02, 5.659], [9.442, 9.755, 8.344], [0.649, 1.902, 9.428], [4.476, 9.098, 7.562], [3.059, 9.417, 11.322], [7.927, 3.803, 6.596], [3.303, 2.027, 15.402], [8.487, 1.21, 6.793], [9.337, 3.797, 10.8], [1.63, 0.846, 10.141], [0.017, 8.71, 8.968], [5.48, 4.029, 12.272], [3.513, 2.834, 6.002], [3.629, 3.582, 15.603], [1.646, 4.23, 10.82], [0.571, 7.324, 5.558], [4.574, 1.642, 6.376], [4.758, 7.742, 8.396], [4.443, 3.788, 11.101], [9.749, 2.328, 10.17], [6.12, 0.226, 9.825], [7.468, 0.837, 12.067], [0.358, 5.767, 5.997], [1.488, 3.266, 9.548], [0.677, 9.002, 10.384], [5.62, 6.753, 7.459], [9.351, 6.058, 8.522], [0.861, 10.572, 12.466], [9.035, 4.891, 9.626], [4.083, 9.208, 5.982], [1.939, 5.675, 10.183], [0.496, 0.64, 13.969], [9.804, 0.37, 7.216], [9.658, 7.386, 9.309], [4.896, 7.964, 5.257], [0.142, 5.61, 7.618], [4.504, 1.344, 7.98], [7.812, 8.899, 10.886], [6.785, 5.631, 13.769], [0.369, 1.413, 7.92], [4.37, 0.25, 5.558], [6.086, 4.182, 13.782], [9.456, 5.36, 5.261], [1.462, 6.786, 13.987], [3.315, 7.041, 8.563], [1.584, 10.08, 11.139], [6.895, 10.17, 11.17], [8.207, 6.273, 7.409], [3.06, 4.377, 6.316], [7.349, 2.369, 7.005], [8.069, 6.463, 15.222], [9.801, 5.115, 23.166], [6.304, 7.922, 23.222], [8.049, 10.128, 19.11], [1.054, 9.073, 22.791], [9.803, 10.365, 23.168], [8.052, 3.822, 22.795], [4.576, 8.879, 17.531], [1.053, 7.603, 21.4], [1.051, 5.078, 21.208], [2.802, 5.115, 23.162], [4.145, 3.629, 17.158], [6.28, 8.944, 19.393], [2.803, 1.239, 21.692], [7.93, 8.772, 17.575], [8.055, 9.072, 22.795], [6.3, 2.672, 23.223], [6.302, 1.236, 21.697], [1.052, 3.823, 22.79], [8.05, 2.351, 21.409], [6.184, 3.73, 18.937], [2.804, 6.489, 21.692], [6.235, 7.54, 17.854], [4.561, 10.328, 21.21], [4.306, 0.975, 17.631], [2.804, 7.925, 23.218], [4.558, 5.079, 21.21], [4.553, 3.822, 22.792], [2.83, 3.719, 19.342], [2.835, 6.256, 19.576], [1.062, 10.096, 19.118], [8.053, 7.602, 21.406], [6.353, 0.962, 19.399], [9.775, 6.105, 19.569], [8.052, 5.076, 21.212], [2.862, 7.522, 17.927], [1.083, 8.318, 15.289], [2.658, 2.237, 17.99], [4.555, 7.603, 21.404], [9.8, 1.236, 21.695], [1.176, 8.773, 17.321], [3.061, 8.014, 15.692], [2.793, 8.981, 19.326], [6.325, 6.202, 19.51], [8.052, 10.326, 21.212], [7.997, 4.756, 19.002], [6.302, 5.113, 23.169], [1.006, 3.447, 17.551], [9.845, 9.08, 19.358], [0.358, 2.267, 13.887], [1.051, 10.328, 21.208], [9.833, 2.268, 17.985], [9.806, 7.924, 23.218], [4.616, 10.133, 19.165], [4.556, 9.073, 22.793], [1.05, 2.352, 21.401], [1.041, 4.863, 19.092], [7.924, 6.108, 17.376], [1.054, 0.965, 17.635], [1.252, 6.229, 17.596], [6.304, 6.486, 21.696], [4.553, 2.353, 21.403], [9.802, 6.488, 21.694], [6.303, 10.363, 23.171], [2.804, 10.365, 23.161], [8.338, 0.804, 17.401], [2.801, 2.675, 23.216], [9.691, 7.741, 15.65], [4.551, 4.877, 19.069], [2.752, 1.005, 19.606], [9.803, 2.674, 23.22], [9.775, 1.036, 19.585], [6.445, 2.079, 17.36], [9.478, 0.213, 14.403], [9.789, 3.689, 19.395], [4.077, 10.363, 15.788], [0.602, 4.565, 14.074], [9.807, 7.481, 17.912], [8.237, 3.396, 17.45], [8.439, 2.071, 13.422], [0.256, 4.298, 11.645], [7.817, 9.587, 15.514], [6.984, 7.328, 12.139], [4.516, 6.29, 17.595], [6.829, 2.961, 14.461], [2.445, 4.612, 15.205], [9.255, 4.925, 14.812], [6.425, 7.62, 15.813], [7.99, 7.974, 13.796], [4.752, 4.415, 14.707], [1.565, 10.231, 14.824], [3.592, 6.45, 14.362]]}, "notes_on_the_results": {"known_limit": "Where our DFT code holds a lanthanide's 4f shell in the core, it uses pslibrary's PAW files with an added f projector. That projector was set by agreement with VASP, so a repeat in VASP isn't wholly independent. "}, "run_times": ["melt and quench of 2 cells with the learned potential PET-MAD, 64 runs (164 atoms): 3,601 to 6,739 s each on 4 vCPUs (AMD EPYC).", "r²SCAN relaxation in VASP, 128 runs (164 atoms): 1,107 to 6,938 s each on 16 vCPUs (AMD EPYC, Intel Xeon).", "HSE06 single point in VASP, 4 runs (164 atoms): 1,391 to 2,169 s each on 16 vCPUs (AMD EPYC, Intel Xeon)."]}